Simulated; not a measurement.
{"title": "Dissociative adsorption, on bare Ir(111): AlCl₃ monomer dissociates at its bond to Cl", "sort": "dissociative adsorption", "process": "Steps of this sort occur in chemical vapour and atomic layer deposition. These molecules and this surface are one of many combinations that were calculated for comparison, and need not be a working process.", "equation": "AlCl₃ → AlCl₂* + Cl*", "notation": "A star marks what is bound to the surface. AlCl₃ arrives as a monomer. Such compounds can form dimers or chains, and the energies leave out what it takes to part those.", "surface": "bare Ir(111)", "molecules": ["AlCl₃, aluminium trichloride"], "series": [{"series": "on several surfaces: AlCl₃ monomer dissociates at its bond to Cl", "what_changes": "the surface", "here": "bare Ir(111)"}, {"series": "on bare Ir(111): MCl₃ dissociates at its bond to Cl", "what_changes": "the central atom M", "here": "Al (monomer)"}, {"series": "on bare Ir(111): AlL₃ dissociates at its bond to L", "what_changes": "the ligand L", "here": "Cl (monomer)"}], "method": {"slab": "The slab was cut from the bulk crystal, with 4 atomic layers. The lowest 2 are held at the bulk's places. The cell has r²SCAN+rVV10's own lattice constants. For this record DFT relaxed all but the 32 held atoms of the slab's 64 (Ir₆₄), in a periodic cell of 10.84 by 10.84 Å at 120° (1.02 nm²) that is 22.5 Å high.", "dft": "Plane-wave PAW DFT in our DFT code, with a cutoff of 570 eV (around which the plane waves fade out), a 3×3 mesh of k-points shifted from Γ by 0.5 and 0.5 of a step, Gaussian smearing of 0.2 eV and a dipole correction. Each gas is one molecule in a box, at the same cutoff. Structures were converged on r²SCAN+rVV10's own forces, to 0.03 eV/Å unless a doubt says otherwise, by our optimiser, in which a learned potential only chooses the next point. Each energy is then a single point with a search for lower electronic states, magnetic ones included. The values in rev-vdW-DF2 and RPBE are such single points on r²SCAN+rVV10's structures, and not those methods' own minima or saddles. RPBE has no dispersion term, so can put a state that dispersion binds, as it does a large adsorbed molecule, far too high.", "search": "Paths were searched with the potential PET-MAD (PET-MAD-S 1.6, learned from r²SCAN without spin), with D3(BJ) added. From 4 choices of reacting atoms it relaxed 210 poses with the bonds half made, tried to climb from 22 of them to saddles, and drove the bonds from 20 other starts, and found 42 paths, repeats included. The choices were of these sorts: over one Ir atom; with the molecule's Al brought to an Ir atom bonded to nine Ir, and its Cl to an Ir atom bonded to nine Ir. A second learned potential made 138 further searches for saddles and relaxed 200 poses of the adsorbed gas. 9 of the lowest paths were then tried in DFT. The record gives one that runs downhill from the gas if there is one, and otherwise the lowest, preferring those without side reactions. Each saddle has a negative curvature in DFT, and was followed down on both sides. A lower path, or another reaction altogether, may exist. Any barrier between the gas and the path's start wasn't searched for in DFT.", "zero_point_terms": "They are harmonic, from the vibrations of 5 atoms at and around the reacting bonds, with all the others held. Each is for r²SCAN+rVV10's own states, and needn't suit a method whose value is between others.", "warnings": "The optimiser's points go through the program's interface for dynamics, which can warn of a trajectory's energy whenever the search jumps to an unrelated structure. A real change of electronic state at a given structure shows against its single point, and is then listed as a doubt."}, "known_errors": ["This sort of step missed our check against measurements. Against 10 barriers from the gas to the dissociation of H₂, CH₄ and NH₃ on elemental metals, derived from experiments, r²SCAN+rVV10 was off by 0.34 eV on average (55% of their mean size), and too low in 9. Of 24 differences over 0.3 eV between those cases, r²SCAN+rVV10 had the right sign in 24, and was off by 0.26 eV (35%) on average. Most of the references are for a rigid face, where ours relaxes. That of H₂ on Ru is on the way in from the gas, where ours is a later saddle. No precursor was checked.", "In 97 random steps of this kind, searched with one potential, a second search with twice the tries found a path more than 0.1 eV lower, or one with no barrier, in 16, where barriers averaged 0.9 eV. Three slower ones hadn't ended, and neither search can find a mechanism that wasn't among its routes.", "On our structures, mostly of non-metals, VASP's single points repeated 133 of r²SCAN+rVV10's barriers to 0.008 eV on average (1% of their mean size), and 159 reaction energies to 0.012 eV (1%). A finer k-mesh moved such values by under 0.01 eV on average (under 1%), and by 0.17 eV at most.", "Energies are electronic ones, extrapolated to no smearing, with no zero-point, thermal or entropy terms and no spin–orbit coupling. They hold for this slab and coverage, and the slab's size wasn't varied for this case."], "reacting_bonds": {"site_and_mechanism": "over one Ir atom", "bonds_to_break": ["Al65–Cl66"], "pairs_that_the_search_drew_together": ["Al65–Ir52", "Cl66–Ir52"]}, "outcome": "One saddle was found on the path.", "values": [{"quantity": "barrier", "definition": "The energy of the saddle less that of the path's start.", "eV": {"r²SCAN+rVV10": 0.34, "rev-vdW-DF2": 0.34, "RPBE": 0.41}, "agreement": "The slab's 2 methods with dispersion span 0.00 eV, or 0% of r²SCAN+rVV10's value.", "zero_point_term_to_add_eV": {"r²SCAN+rVV10": -0.02}}, {"quantity": "saddle's energy from the gas", "definition": "The energy of the saddle less that of the reactants apart. It's negative where the saddle lies below the gas's level.", "eV": {"r²SCAN+rVV10": -1.92, "rev-vdW-DF2": -1.54, "RPBE": -0.24}, "agreement": "The slab's 2 methods with dispersion agree on the sign, and span 0.38 eV, or 20% of r²SCAN+rVV10's value. RPBE, without dispersion, has the same sign as r²SCAN+rVV10.", "zero_point_term_to_add_eV": {"r²SCAN+rVV10": 0.0}}, {"quantity": "reverse barrier", "definition": "The energy of the saddle less that of the path's end.", "eV": {"r²SCAN+rVV10": 0.13, "rev-vdW-DF2": 0.09, "RPBE": 0.03}, "agreement": "The slab's 2 methods with dispersion span 0.04 eV, or 31% of r²SCAN+rVV10's value.", "zero_point_term_to_add_eV": {"r²SCAN+rVV10": -0.01}}, {"quantity": "adsorption energy", "definition": "The energy of the path's start less that of the reactants apart. It's negative where the gas binds, before it reacts. Only places near the reacting sites were searched.", "eV": {"r²SCAN+rVV10": -2.27, "rev-vdW-DF2": -1.88, "RPBE": -0.66}, "agreement": "The slab's 2 methods with dispersion agree on the sign, and span 0.39 eV, or 17% of r²SCAN+rVV10's value. RPBE, without dispersion, has the same sign as r²SCAN+rVV10.", "zero_point_term_to_add_eV": {"r²SCAN+rVV10": 0.02}}, {"quantity": "reaction energy", "definition": "The energy of the path's end less that of the reactants apart. It's negative where the step releases energy. The product is the minimum in which this path ends, and may not be the lowest.", "eV": {"r²SCAN+rVV10": -2.05, "rev-vdW-DF2": -1.63, "RPBE": -0.27}, "agreement": "The slab's 2 methods with dispersion agree on the sign, and span 0.42 eV, or 20% of r²SCAN+rVV10's value. RPBE, without dispersion, has the same sign as r²SCAN+rVV10.", "zero_point_term_to_add_eV": {"r²SCAN+rVV10": 0.01}}, {"quantity": "reaction energy to the lowest product found", "definition": "The same equation's energy, to the lowest product of a separate search over sites and conformers, which a learned potential proposed and DFT relaxed. No path to that product was calculated. This case's series take this value. Its route or site, before it relaxed: with the molecule's Al brought to an Ir atom bonded to nine Ir, and its Cl to an Ir atom bonded to nine Ir. In it Al65 is bonded to Cl68, Cl67, Ir53, Ir56 and Ir52; Cl66 is bonded to Ir62, Ir51 and Ir63.", "eV": {"r²SCAN+rVV10": -2.26, "rev-vdW-DF2": -1.84, "RPBE": -0.47}, "agreement": "The slab's 2 methods with dispersion agree on the sign, and span 0.42 eV, or 19% of r²SCAN+rVV10's value. RPBE, without dispersion, has the same sign as r²SCAN+rVV10."}], "rate_constants": {"about": "log₁₀ of rates in s⁻¹ over one saddle at one site, by harmonic transition-state theory. Each takes its method's energies, and r²SCAN+rVV10's quantum vibrations of the atoms that the zero-point terms cover, with those under 50 cm⁻¹ raised to that. The spread is that of the methods with dispersion. It isn't the whole error, since tunnelling, other paths, anharmonic motion and the other atoms' entropy are left out. None is given where a barrier is too low for the theory, or from a molecule that the method binds by under 3kT. They haven't been checked against measurements, and aren't rates of growth or etching.", "tables": [{"of": "From the path's start over the saddle. The molecule can desorb instead, so this doesn't rank gases by how readily they react.", "rates": [{"celsius": 100, "log10_per_second": {"r²SCAN+rVV10": 8.3, "rev-vdW-DF2": 8.3, "RPBE": 7.3}, "spread_in_decades": 0.0}, {"celsius": 200, "log10_per_second": {"r²SCAN+rVV10": 9.2, "rev-vdW-DF2": 9.2, "RPBE": 8.5}, "spread_in_decades": 0.0}, {"celsius": 300, "log10_per_second": {"r²SCAN+rVV10": 9.9, "rev-vdW-DF2": 9.9, "RPBE": 9.3}, "spread_in_decades": 0.0}, {"celsius": 400, "log10_per_second": {"r²SCAN+rVV10": 10.3, "rev-vdW-DF2": 10.3, "RPBE": 9.8}, "spread_in_decades": 0.0}]}, {"of": "Backwards from the path's end over the saddle.", "rates": [{"celsius": 100, "log10_per_second": {"r²SCAN+rVV10": 10.9, "rev-vdW-DF2": 11.4, "RPBE": null}, "spread_in_decades": 0.5}, {"celsius": 200, "log10_per_second": {"r²SCAN+rVV10": 11.3, "rev-vdW-DF2": 11.7, "RPBE": null}, "spread_in_decades": 0.4}, {"celsius": 300, "log10_per_second": {"r²SCAN+rVV10": 11.5, "rev-vdW-DF2": 11.8, "RPBE": null}, "spread_in_decades": 0.3}, {"celsius": 400, "log10_per_second": {"r²SCAN+rVV10": 11.7, "rev-vdW-DF2": 12.0, "RPBE": null}, "spread_in_decades": 0.3}]}]}, "states": {"about": "All of these are r²SCAN+rVV10's, unless a key names another method. An atom's number is its place in the cell, and a bonded neighbour is any atom within about 1.3 times the sum of the covalent radii, which at a saddle can be a mere contact. Energies count from the surface before the step, with any arriving gas far away. An imaginary wavenumber is from DFT's curvature along a direction that the optimiser's model gave, so its size is a lower limit. Where a molecule has no bound empty level, its LUMO is a state of its box. A d band's centre is taken from 10 eV below the Fermi level to 5 eV above. The dipole is the whole cell's, and is positive where its positive end is on top.", "in_order": [{"state": "the surface before the step", "is": "a minimum", "bonded_neighbours_Å": {"Ir52": "9 Ir at 2.68 to 2.71"}, "bader_charges_e": {"Ir52": -0.07}, "work_function_eV": 5.63, "d_band_centres_from_the_fermi_level_eV": {"Ir52": -2.39}, "dipole_e_Å": 0.01}, {"state": "the arriving gas", "is": "a molecule of AlCl₃", "lengths_Å": {"Al65–Cl66": 2.07}, "bonded_neighbours_Å": {"Al65": "Cl67 2.07, Cl68 2.07, Cl66 2.07", "Cl66": "Al65 2.07"}, "bader_charges_e": {"Al65": 2.44, "Cl66": -0.81}, "homo_lumo_gap_eV": {"r²SCAN+rVV10": 6.51}}, {"state": "the path's start", "is": "a minimum", "energy_eV": -2.27, "lengths_Å": {"Al65–Cl66": 2.25, "Al65–Ir52": 3.08, "Cl66–Ir52": 2.46}, "bonded_neighbours_Å": {"Ir52": "Cl66 2.46, 9 Ir at 2.70 to 2.79, Al65 3.08", "Al65": "Cl68 2.10, Cl67 2.25, Cl66 2.25, Ir63 2.43, Ir52 3.08, Ir51 3.08", "Cl66": "Al65 2.25, Ir52 2.46"}, "bader_charges_e": {"Ir52": 0.06, "Al65": 2.38, "Cl66": -0.64, "sum over the atoms from the gas": 0.28}, "work_function_eV": 5.92, "dipole_e_Å": -0.16, "other_bonds_since_the_reactants": "Ir51–Al65, Ir51–Cl67 and Ir63–Al65 formed"}, {"state": "the saddle", "is": "a saddle", "energy_eV": -1.92, "lengths_Å": {"Al65–Cl66": 2.67, "Al65–Ir52": 2.58, "Cl66–Ir52": 2.42}, "imaginary_wavenumber_per_cm": 120, "bonded_neighbours_Å": {"Ir52": "Cl66 2.42, Al65 2.58, 9 Ir at 2.70 to 2.80", "Al65": "Cl68 2.09, Cl67 2.23, Cl66 2.67, Ir63 2.45, Ir52 2.58, Ir51 3.00", "Cl66": "Ir52 2.42, Ir53 2.76, Al65 2.67"}, "bader_charges_e": {"Ir52": -0.24, "Al65": 2.35, "Cl66": -0.48, "sum over the atoms from the gas": 0.4}, "work_function_eV": 5.83, "dipole_e_Å": -0.11, "other_bonds_since_the_reactants": "Ir51–Al65, Ir51–Cl67, Ir53–Cl66 and Ir63–Al65 formed"}, {"state": "the path's end", "is": "a minimum", "energy_eV": -2.05, "lengths_Å": {"Al65–Cl66": 3.28, "Al65–Ir52": 2.57, "Cl66–Ir52": 2.49}, "bonded_neighbours_Å": {"Ir52": "Cl66 2.49, Al65 2.57, 9 Ir at 2.68 to 2.78", "Al65": "Cl68 2.09, Cl67 2.21, Ir63 2.40, Ir52 2.57, Ir51 2.92", "Cl66": "Ir53 2.45, Ir52 2.49, Ir49 2.50"}, "bader_charges_e": {"Ir52": -0.32, "Al65": 2.32, "Cl66": -0.36, "sum over the atoms from the gas": 0.47}, "work_function_eV": 5.67, "dipole_e_Å": -0.02, "other_bonds_since_the_reactants": "Ir49–Cl66, Ir51–Al65, Ir51–Cl67, Ir53–Cl66 and Ir63–Al65 formed"}]}, "structures": {"about": "Positions in Å of the reacting groups and the atoms that hold them, with the vacuum along +z. The slab is periodic in its plane, so two bonded atoms may be printed a cell apart. The minima and saddles are r²SCAN+rVV10's.", "the path's start": "Ir49 -0.01 6.29 12.55; Ir51 2.75 1.54 12.64; Ir52 1.35 3.96 12.64; Ir53 2.72 6.29 12.56; Ir63 -0.03 1.55 12.62; Al65 0.70 1.97 14.90; Cl66 1.16 4.16 15.09; Cl67 2.83 1.27 15.09; Cl68 -0.43 1.33 16.55", "the saddle": "Ir49 -0.04 6.29 12.55; Ir51 2.75 1.54 12.65; Ir52 1.36 3.96 12.66; Ir53 2.74 6.28 12.58; Ir63 -0.04 1.54 12.61; Al65 0.78 2.50 14.71; Cl66 1.85 4.94 14.82; Cl67 2.73 1.53 15.14; Cl68 -0.40 2.72 16.41", "the path's end": "Ir49 -0.04 6.29 12.59; Ir51 2.75 1.54 12.65; Ir52 1.36 3.89 12.68; Ir53 2.75 6.29 12.59; Ir63 -0.05 1.52 12.60; Al65 0.82 2.36 14.68; Cl66 1.40 5.59 14.50; Cl67 2.80 1.51 15.17; Cl68 -0.18 2.95 16.42"}, "run_times": ["search for the step's paths with the learned potential PET-MAD and D3(BJ) (68 atoms): 953 s on 16 vCPUs (AMD EPYC).", "first guesses at the step's saddles with the learned potential PET-MAD and D3(BJ) (68 atoms): 257 s on 16 vCPUs (AMD EPYC).", "searches for saddles and their ends with a learned potential, and not DFT, 3 runs (68 atoms): 5 to 51 s each on one shared H100.", "turning groups about their bonds, with no energies: 2 s on 4 vCPUs (AMD EPYC).", "relaxations with a learned potential, and not DFT, 2 runs (68 atoms): 17 to 25 s each on one shared H100.", "checks of the proposed structures with the learned potential PET-MAD and D3(BJ), 2 runs (68 atoms): 17 to 79 s each on 8 vCPUs (AMD EPYC, Intel Xeon).", "r²SCAN+rVV10 relaxation in our DFT code, with the learned potential PET-MAD choosing the steps, 9 runs (64 to 68 atoms): 104 to 662 s each on 16 vCPUs (AMD EPYC, Intel Xeon).", "r²SCAN+rVV10 single point in our DFT code, with a search for lower electronic states, 12 runs (64 to 68 atoms): 474 to 1,861 s each on 16 vCPUs (AMD EPYC, AMD EPYC 9755, Intel Xeon).", "r²SCAN+rVV10 relaxation of a molecule in our DFT code, with the learned potential PET-MAD choosing the steps (4 atoms): 24 s on 8 vCPUs (AMD EPYC).", "r²SCAN+rVV10 single point of a molecule in our DFT code, with a search for lower electronic states (4 atoms): 68 s on 8 vCPUs (AMD EPYC).", "r²SCAN+rVV10 search for saddles and their ends in our DFT code, with the learned potential PET-MAD choosing the steps (68 atoms): 3,552 s on 16 vCPUs (AMD EPYC).", "search for the lowest product with the learned potential PET-MAD and D3(BJ) (68 atoms): 185 s on 16 vCPUs (AMD EPYC).", "rev-vdW-DF2 single point in our DFT code, with a search for lower electronic states, 2 runs (64 to 68 atoms): 271 to 273 s each on 16 vCPUs (AMD EPYC).", "RPBE single point in our DFT code, with a search for lower electronic states, 2 runs (64 to 68 atoms): 254 to 750 s each on 16 vCPUs (AMD EPYC, Intel Xeon).", "rev-vdW-DF2 single point of a molecule in our DFT code, with a search for lower electronic states (4 atoms): 44 s on 8 vCPUs (Intel Xeon).", "RPBE single point of a molecule in our DFT code, with a search for lower electronic states (4 atoms): 23 s on 8 vCPUs (Intel Xeon).", "rev-vdW-DF2 single points on 3 structures in our DFT code, with a search for lower electronic states (68 atoms): 924 s on 16 vCPUs (AMD EPYC).", "RPBE single points on 3 structures in our DFT code, with a search for lower electronic states (68 atoms): 1,441 s on 16 vCPUs (Intel Xeon).", "r²SCAN+rVV10 force constants by finite differences in our DFT code, 4 runs (64 to 68 atoms): 224 to 2,553 s each on 16 vCPUs (AMD EPYC, Intel Xeon).", "r²SCAN+rVV10 force constants by finite differences in our DFT code (4 atoms): 181 s on 8 vCPUs (Intel Xeon)."]}